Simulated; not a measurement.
{"property": "core-level binding energies and their shifts (XPS)", "surface": "bare diamond(100), with symmetric dimers (2×1)", "species": "EtOH (ethanol), after a reaction on the surface. It is split into C2H5O (bonded to the surface's C) and H (bonded to the surface's C). Within the adsorbate 1 O–H bond opened.", "structure_from": "r²SCAN+rVV10 in our DFT code relaxed it, after a search with a learned potential. That search was for the whole adsorbate and met this product on the way, so other products may lie lower, and the barrier to it wasn't calculated. In that functional it lies at -3.58 eV from the clean slab and the free adsorbate.", "series": ["Core levels of the products of the adsorption of water and the alcohols, ROH, on bare diamond(100), with symmetric dimers (2×1), changing the group R", "Core levels of the products of the adsorption of EtOH on the bare (100) faces of group IV, changing the crystal"], "slab": "The slab was cut from the bulk crystal, with 8 atomic layers and a back of H-ended dimers. The lowest 3 layers and their H are held. Here its cell has 130 C, 22 H and O in all, on 1.01 nm², which makes 0.99 of the added species per nm².", "definition": "A binding energy is the energy that takes one electron out of that atom's core shell, with the other electrons relaxed and the nuclei held, as in the main line of an X-ray photoelectron spectrum (XPS). It counts from the clean face's vacuum level, with the substrate's own lines held where they are on the clean face, as spectra are aligned in practice. A measured spectrum counts from the sample's Fermi level, and so lies several eV lower, so it's the distances between the lines here, the substrate's included, that compare with one. A shift is this line less the other, so that a positive one is a higher binding energy. Its initial-state part is the change in the depth of the shell's Kohn–Sham level without a hole, and its final-state part is the rest, which is negative where the hole is better screened. Satellites, multiplets and vibrations are left out.", "method": "Plane-wave PAW DFT in VASP 6.6.1, in r²SCAN, HSE06 and PBEsol, all on that one structure, with a cutoff of 450 eV, real-space projectors, Gaussian smearing of 0.05 eV, a shifted 2×2 mesh, and the Coulomb kernel cut off across the vacuum. The PAW files are C, H and O. Each energy is the difference of two self-consistent total energies, with and without the hole (ΔSCF). The hole is spherical and has no spin, and the rest of the core is frozen. The runs have no spin. The electron leaves the slab. Our own classical correction turns the thin slab, with a hole in every cell, into a thick solid with one hole. It treats the hole as a charge in a layered dielectric (after Komsa and Pasquarello, Phys. Rev. Lett. 110, 095505, 2013), whose permittivity is the slab's own answer to a field in r²SCAN. With a hole the bands' fillings are held, with few or no empty bands, so VASP's warnings of too few bands and of their order are expected. The energy is minimised until a step gains under 3 meV, or for at most 16 steps (twice, if those still gain over 30), in PBEsol from the ground state's orbitals, and then in each other functional from the last one's. That aims at the state which grows out of the ground state, though where the hole pulls an empty level down, electrons can drift into it. HSE06 took one point of that mesh, plus r²SCAN's change from there to the whole mesh. Charges are Bader's, from critic2, and count the hole's own. They're only a rough guide to a shift, since a hole makes its atom's basin swell, and the border between two atoms of one element moves easily. So a species' gain of Bader electrons overstates what the hole draws from the slab, most of all where its atom is bonded to the surface. A bond here is a distance within about 0.4 Å of the sum of two covalent radii.", "scale": "The calculation gives only differences, so each functional is made to match one measured line of each element, which no shift depends on: O 1s at 539.9 eV in H2O gas (as given by Ozaki et al., 2016); C 1s at 290.84 eV in CH4 gas (as given by Wang and Chong, 2025).", "known_errors": "Our lab check was on bare and ended faces of Si, Ge, diamond and SiC, small organic molecules on Si and Ge, and bare III–V faces. r²SCAN missed 31 measured shifts between two lines of one element in one sample by 0.12 eV on average, or 25% of their mean size (HSE06 by 0.12 eV and PBEsol by 0.14 eV), and by 0.6 at most, and had the right sign in 24 of the 25 of 0.2 eV or more. It missed 6 distances between lines of unlike elements by 0.17 eV on average, or 0.06% (HSE06 by 0.16 eV and PBEsol by 0.24 eV), and by 0.3 at most. In a change of those from one species or surface to another it missed by 0.23 eV, or 25% of the changes' mean size. That met our own marks. On the molecules by which we chose the PAW files, r²SCAN's shifts differed on average from those of all-electron PySCF, whose whole core relaxes, by 0.03 eV for O (2%; 8 molecules; 0.05 eV in the final-state part alone) and 0.05 eV for C (1%; 10 molecules; 0.03 eV in the final-state part alone). In tests on a few insulators and semiconductors, a line moved by 0.03 eV on average and 0.16 at most with the holes twice as far apart, at the same coverage (21 holes, in PBEsol); by 0.03 eV on average and 0.10 at most with a thicker slab (9 holes, in PBEsol); by 0.01 eV on average and 0.08 at most with a finer k-mesh (15 holes, in PBEsol); by 0.03 eV on average and 0.13 at most with a cutoff of 600 eV and exact projectors (9 holes, in r²SCAN). No shift of a surface species from a free molecule was checked against measurements, and such a one also has the error of the face's vacuum level. The lines are for this coverage, and include the field of the species in the other cells. In three PBEsol tests outside metals, a quarter of the coverage moved a line by 0.14 to 0.37 eV, or 14 to 27% of the species' change to the vacuum level. A line also depends on its structure: bonds 0.02 Å shorter moved one molecule's Hf 4f by 0.22 eV.", "substrate": {"about": "Its own lines are of a hole on one atom near the clean slab's middle, which is only 3 Å under its outermost atoms, moved by their initial-state shifts to the mean of that element's atoms there.", "binding_energy_eV": {"C 1s": {"r²SCAN": 290.95, "HSE06": 291.0, "PBEsol": 291.06}}, "standard_deviation_of_those_atoms'_levels_in_r²SCAN_eV": {"C": 0.3}, "electronic_permittivity_in_the_slab's_middle_in_r²SCAN": 6.2, "change_of_the_vacuum_level_from_the_clean_face's_in_r²SCAN_eV": -0.65}, "lines": [{"line": "O 1s", "atom": "O1", "which_is": "O in C2H5O, bonded to C, and to C of the surface", "atoms_like_it_with_itself": 1, "bond_lengths_ang": {"C": [1.43], "surface C": [1.39]}, "height_over_the_clean_face's_outermost_heavy_atom_ang": 1.3, "binding_energy_eV": {"r²SCAN": 537.89, "HSE06": 537.85, "PBEsol": 537.99}, "shifts": [{"from": "free EtOH's O bonded to H and C", "eV": {"r²SCAN": -0.87, "HSE06": -0.91, "PBEsol": -0.84}, "initial-state_part_in_r²SCAN_eV": 1.6, "final-state_part_in_r²SCAN_eV": -2.47}], "in_r²SCAN": {"bader_charge_without_and_with_the_hole_e": [-1.15, -0.67], "species'_gain_of_bader_electrons_with_the_hole": 0.31, "correction_for_the_hole's_images_already_included_eV": 2.8}}, {"line": "C 1s", "atom": "C2", "which_is": "C in C2H5O, bonded to 2 H, O and C", "atoms_like_it_with_itself": 1, "bond_lengths_ang": {"H": [1.1, 1.1], "O": [1.43], "C": [1.51]}, "height_over_the_clean_face's_outermost_heavy_atom_ang": 2.3, "binding_energy_eV": {"r²SCAN": 291.64, "HSE06": 291.66, "PBEsol": 291.62}, "shifts": [{"from": "the substrate's own line", "eV": {"r²SCAN": 0.69, "HSE06": 0.66, "PBEsol": 0.56}, "initial-state_part_in_r²SCAN_eV": -0.36, "final-state_part_in_r²SCAN_eV": 1.05}, {"from": "free EtOH's C bonded to 2 H, O and C", "eV": {"r²SCAN": -0.7, "HSE06": -0.71, "PBEsol": -0.74}, "initial-state_part_in_r²SCAN_eV": 1.06, "final-state_part_in_r²SCAN_eV": -1.76}], "in_r²SCAN": {"bader_charge_without_and_with_the_hole_e": [0.51, -0.61], "species'_gain_of_bader_electrons_with_the_hole": 0.21, "correction_for_the_hole's_images_already_included_eV": 3.02}}, {"line": "C 1s", "atom": "C3", "which_is": "C in C2H5O, bonded to 3 H and C", "atoms_like_it_with_itself": 1, "bond_lengths_ang": {"H": [1.09, 1.09, 1.09], "C": [1.51]}, "height_over_the_clean_face's_outermost_heavy_atom_ang": 3.5, "binding_energy_eV": {"r²SCAN": 290.38, "HSE06": 290.37, "PBEsol": 290.38}, "shifts": [{"from": "the substrate's own line", "eV": {"r²SCAN": -0.57, "HSE06": -0.63, "PBEsol": -0.68}, "initial-state_part_in_r²SCAN_eV": -2.13, "final-state_part_in_r²SCAN_eV": 1.56}, {"from": "free EtOH's C bonded to 3 H and C", "eV": {"r²SCAN": -0.36, "HSE06": -0.38, "PBEsol": -0.39}, "initial-state_part_in_r²SCAN_eV": 0.9, "final-state_part_in_r²SCAN_eV": -1.26}], "in_r²SCAN": {"bader_charge_without_and_with_the_hole_e": [0.06, -1.11], "species'_gain_of_bader_electrons_with_the_hole": 0.16, "correction_for_the_hole's_images_already_included_eV": 3.3}}, {"line": "C 1s", "atom": "C4", "which_is": "surface C bonded to 3 C, and to O of the species", "atoms_like_it_with_itself": 1, "bond_lengths_ang": {"C": [1.53, 1.54, 1.63], "species O": [1.39]}, "height_over_the_clean_face's_outermost_heavy_atom_ang": 0.1, "binding_energy_eV": {"r²SCAN": 291.94, "HSE06": 292.04, "PBEsol": 292.01}, "shifts": [{"from": "the substrate's own line", "eV": {"r²SCAN": 0.99, "HSE06": 1.04, "PBEsol": 0.95}, "initial-state_part_in_r²SCAN_eV": 0.87, "final-state_part_in_r²SCAN_eV": 0.12}], "in_r²SCAN": {"bader_charge_without_and_with_the_hole_e": [0.6, -0.42], "correction_for_the_hole's_images_already_included_eV": 2.57}}, {"line": "C 1s", "atom": "C5", "which_is": "surface C bonded to H and 3 C", "atoms_like_it_with_itself": 1, "bond_lengths_ang": {"H": [1.09], "C": [1.53, 1.53, 1.63]}, "height_over_the_clean_face's_outermost_heavy_atom_ang": 0.1, "binding_energy_eV": {"r²SCAN": 290.44, "HSE06": 290.52, "PBEsol": 290.51}, "shifts": [{"from": "the substrate's own line", "eV": {"r²SCAN": -0.52, "HSE06": -0.48, "PBEsol": -0.55}, "initial-state_part_in_r²SCAN_eV": -0.67, "final-state_part_in_r²SCAN_eV": 0.15}], "in_r²SCAN": {"bader_charge_without_and_with_the_hole_e": [0.03, -0.98], "correction_for_the_hole's_images_already_included_eV": 2.54}}], "agreement_of_the_functionals": {"shifts_whose_sign_they_agree_on": 7, "shifts_whose_sign_they_disagree_on": 0, "their_mean_span": "0.08 eV, or 12% of the shifts' mean size"}, "clean_face's_top_atoms'_binding_energies_in_r²SCAN_eV": ["C bonded to 3 C, 0.0 Å deep: 289.79", "C bonded to 4 C, 0.7 Å deep: 290.90", "C bonded to 4 C, 1.7 Å deep: 290.50", "C bonded to 4 C, 1.5 Å deep: 291.21"], "structure": {"about": "In Å, with z along the outward normal. The atoms with lines are numbered, and the rest of the species and the slab's nearest atoms follow.", "cell_ang": [[10.062, 0.0, 0.0], [0.0, 10.062, 0.0], [0.0, 0.0, 22.0]], "atoms": ["O1 0.00 0.00 0.00", "C2 -1.05 0.04 0.97", "C3 -0.56 -0.75 2.16", "C4 -0.16 0.68 -1.21", "C5 -0.17 2.31 -1.19", "H 0.35 -0.31 2.57", "H -0.35 -1.78 1.87", "H -1.33 -0.76 2.94", "H -1.96 -0.40 0.56", "H -1.28 1.08 1.23", "H -0.17 2.72 -0.18", "C -1.41 2.67 -2.01", "C 1.07 0.34 -2.05", "C 1.07 2.67 -2.01", "C -1.41 0.33 -2.04", "C -1.40 1.53 -3.05", "C 1.06 1.53 -3.06", "C -2.68 0.82 -1.37", "C 2.33 0.81 -1.36", "C 2.33 2.19 -1.34", "C -2.68 2.19 -1.34", "C 1.08 -1.02 -2.83", "C -1.43 4.00 -2.82", "C -1.43 -1.03 -2.82", "C 1.08 4.01 -2.82", "C -0.17 1.53 -3.92", "C -0.17 -1.03 -3.76", "C -0.17 4.01 -3.76", "C -0.17 -2.85 -1.34", "C -2.69 -2.84 -1.33", "C -1.43 -2.36 -2.01", "C 1.08 -2.36 -2.01", "C -3.94 0.34 -2.03", "C -1.43 5.37 -2.03"]}, "run_times": ["the ground state of a slab in VASP, in PBEsol and then r²SCAN, with its answer to a field (153 atoms): 618 s on 16 vCPUs (Intel Xeon).", "the ground state of a slab in VASP, in PBEsol and then r²SCAN and then HSE06 (153 atoms): 814 s on 16 vCPUs (Intel Xeon).", "a core hole of a slab in VASP, in PBEsol and then r²SCAN, 5 runs (153 atoms): 245 to 316 s each on 16 vCPUs (AMD EPYC, Intel Xeon).", "a core hole of a slab in VASP, in PBEsol and then r²SCAN and then HSE06, 5 runs (153 atoms): 583 to 707 s each on 16 vCPUs (AMD EPYC, Intel Xeon)."]}